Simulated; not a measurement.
{"formula": "CrTiO3", "space_group": "P1", "property": "relaxed structure and formation energy", "method": {"name": "r²SCAN+U (U = 1 eV on Cr and 1.4 eV on Ti)", "program": "dft", "known_error": "On oxides and halides with a U in our tests, it missed measured formation enthalpies by 0.03 eV per atom and volumes by 1% on average. Its competing phases and elements may have used any of our builds. Put on one zero, their energies agreed within 0.13 meV per atom in nine of ten, but about one magnetic run in fifty ended in another state."}, "notes": ["A learned potential took the relaxation's first steps, and DFT finished it. No distortion of lower symmetry was looked for, except any that an order of spins or orbitals brings, so the crystal may be unstable against one.", "The hull is built from a list of measured and predicted phases of these elements, in the same method. Most of those were relaxed by a learned potential and then loosely by DFT, which in a few left the potential's cell as it was.", "The energies of the metals with a U, and of O₂, F₂ and Cl₂, each have a shift that is fitted to measured formation enthalpies.", "A label such as Cr1 counts that element's sites, in the structure's order.", "The crystal's structure is within 0.1 Å of space group P-1.", "The formation energy is relative to Cr's fitted energy, Ti's fitted energy and O₂'s fitted energy.", "Its gap is called direct or indirect in the zone of the magnetic cell, which is twice as large as the crystal's primitive cell and folds its bands.", "In our tests on oxides, the gap in r²SCAN with a U missed measured ones by 0.5 eV on average, and was about as often too wide as too narrow.", "r²SCAN+U can choose the wrong magnetic order, or give one to a crystal that really has none.", "With a U, an order of the d orbitals can distort a crystal far more than it really does."], "caution": "Some of these results are doubtful; see the notes after them.", "structure": {"cell": {"a": 5.044, "b": 5.051, "c": 5.416, "alpha": 63.62, "beta": 63.24, "gamma": 60.21}, "sites": [["Cr", "1a", 0, 0, 0], ["Cr", "1a", 0.3109, 0.3073, 0.0706], ["Ti", "1a", 0.5062, 0.5144, 0.4756], ["Ti", "1a", 0.8122, 0.7907, 0.5949], ["O", "1a", 0.0923, 0.4006, 0.791], ["O", "1a", 0.2106, 0.92, 0.2779], ["O", "1a", 0.3939, 0.7096, 0.7894], ["O", "1a", 0.5988, 0.2077, 0.288], ["O", "1a", 0.7102, 0.1048, 0.7897], ["O", "1a", 0.9134, 0.6061, 0.2704]], "relaxed_in": "r²SCAN+U (U = 1 eV on Cr and 1.4 eV on Ti)", "before_relaxation": {"source": "a calculated one from the Open Quantum Materials Database", "space_group": "R-3", "cell": {"a": 5.074, "c": 14.046}, "sites": [["Cr", "6c", 0, 0, 0.1513], ["Ti", "6c", 0, 0, 0.354], ["O", "18f", 0.0053, 0.3085, 0.2515]]}}, "values": {"formation_energy_eV_per_atom": -2.75, "energy_above_hull_meV_per_atom": 23, "band_gap_eV": 1.23, "gap_is_direct": false, "least_direct_gap_eV": 1.26, "density_g_per_cm3": 4.79, "volume_Å3_per_atom": 10.25, "magnetic_order": "antiferromagnetic", "kind_of_order_is_decided_in_this_method": true, "net_moment_μB_per_formula_unit": 0.0, "dimensions_of_bonding": 3, "is_polar": false, "nearest_neighbours_Å": {"Ti–O": 1.93, "Cr–O": 1.97}, "neighbours": {"Cr1 and Cr2": "6 O at 1.97 to 2.04 Å [CrO₆ octahedron, angles 82 to 99°]", "Ti1 and Ti2": "6 O at 1.93 to 2.17 Å [TiO₆ octahedron, uneven bonds, angles 77 to 103°]", "O1": "2 Ti at 1.93 and 2.17 Å and 2 Cr at 2.00 and 2.02 Å", "O2, O3, O4, O5 and O6": "2 Cr at 1.97 to 2.04 Å and 2 Ti at 1.98 to 2.15 Å"}, "shortest_distances_of_other_pairs_Å": {"Cr–Ti": 2.76, "Cr–Cr": 2.92, "Ti–Ti": 2.92}, "lowest_mixture_of_other_formulas": [{"formula": "Ti3O5", "space_group": "Cmc2_1", "share_of_atoms": 0.533, "formation_energy_eV_per_atom": -3.22, "structure_is_from": "our own calculations"}, {"formula": "Cr2O3", "space_group": "R-3c", "share_of_atoms": 0.444, "formation_energy_eV_per_atom": -2.375, "structure_is_from": "the Materials Project"}, {"formula": "Cr", "share_of_atoms": 0.022}], "energy_above_that_mixture_meV_per_atom": 23}, "notes_on_the_results": {"notes": ["The crystal's relaxation began in space group R-3 with 10 atoms in the primitive cell, and didn't keep that symmetry.", "Through its 6 O, each Cr shares a face with 1 Ti, edges with 3 Cr, and corners with 9 Ti. Through its 6 O, each Ti shares a face with 1 Cr, edges with 3 Ti, and corners with 9 Cr.", "The Ti₃O₅ in the mixture lies 24 meV per atom below a measured form, which is in space group C2/m (COD 2310725).", "Another structure of this formula, one built by analogy with a form of TiVO₃, in space group R3c, lies 5 meV per atom above the crystal, which counts as a tie, and has nearly the same volume.", "The lowest calculated mixture of competing phases rests on the fitted energy of Cr, with which that metal's compounds are usually off by 0.1 eV for each of its atoms, and seldom by over 0.3. Alloys and other metal-rich compounds of Cr are left out in r²SCAN+U, and one of them might lower the mixture.", "Occupations of the d shells' natural orbitals, out of 1 for each spin, with U = 1 eV on Cr and 1.4 eV on Ti: Cr1, majority 0.98 × 2, 0.97, 0.31, 0.29 and minority 0.24 × 2, 0.11, 0.09, 0.08; Cr2, majority 0.98 × 2, 0.97, 0.33, 0.31 and minority 0.24, 0.22, 0.10, 0.09, 0.08; Ti2, majority 0.88, 0.25, 0.20, 0.18, 0.12 and minority 0.22, 0.20, 0.11, 0.10, 0.08; Ti1, majority 0.88, 0.25, 0.21, 0.17, 0.12 and minority 0.22, 0.20, 0.11, 0.10, 0.08.", "The electrons with a U may settle in several states, and this is the lowest that a search found in this cell. The orbitals with a U have less symmetry than the starting structure, and the atoms were free to follow."]}, "run_times": {"relaxation_and_ground_state": ["The learned potential PET-OMat, first guess at the structure, which DFT may not use (10 atoms): 8 s on 4 vCPUs (AMD EPYC).", "r²SCAN+U single point, 15 runs: from 7 s to 52 s (both of those: 10 atoms, 98 k-points, spin-polarised) on 4 vCPUs (AMD EPYC), summing to 7.0 min.", "r²SCAN+U single point, 41 runs (spin-polarised): from 12 s (10 atoms, 210 k-points, light settings) to 47 s (40 atoms, 56 k-points, light settings) on 16 vCPUs (AMD EPYC), summing to 15 min.", "r²SCAN+U search for the lowest filling of the orbitals, 3 runs (spin-polarised, light settings): from 33 s (20 atoms, 18 k-points) to 1.9 min (10 atoms, 3×3×3 k-mesh) on 4 vCPUs (AMD EPYC), summing to 4.0 min.", "r²SCAN+U relaxation, 10 runs (spin-polarised): from 30 s (20 atoms, 48 k-points, 9 steps) to 1.8 min (10 atoms, 448 k-points, 7 steps) on 16 vCPUs (AMD EPYC), summing to 10 min.", "r²SCAN+U single point with band energies, 2 runs (20 atoms, 210 k-points, spin-polarised): 56 s (bands at 90 k-points) and 93 s (bands at 134 k-points) on 16 vCPUs (AMD EPYC).", "Together these used 8.1 vCPU-hours."]}}